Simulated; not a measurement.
{"formula": "Ba3Sc4O9", "space_group": "R-3", "property": "quasiparticle band gap", "method": {"name": "G₀W₀ from r²SCAN, without phonons or spin–orbit coupling, but for the values that name the coupling", "program": "dft", "known_error": "In our tests on 25 oxides such as SnO₂, CaO and LaAlO₃, G₀W₀ from r²SCAN missed 12 measured band gaps by 0.4 eV on average, either way, and lay 0.3 above 13 edges of absorption."}, "notes": ["For the gap with spin–orbit coupling, each band edge is moved as the coupling moves it in r²SCAN.", "Excitons absorb light below this gap: by some tens of meV in a covalent semiconductor, by up to several tenths of an eV in an oxide, and by 1 to 4 eV where molecular ions or separate groups, such as NO₂⁻ or VO₄³⁻, hold them.", "The DFT code gives the quasiparticle levels, and our own scripts extrapolate them in plane waves and k-points and interpolate them onto a denser mesh of k-points.", "Coordinates of k are in the reciprocal axes of the conventional cell."], "structure": {"cell": {"a": 5.791, "c": 23.806}, "sites": [["Ba", "3a", 0, 0, 0], ["Ba", "6c", 0, 0, 0.4213], ["Sc", "6c", 0, 0, 0.1577], ["Sc", "6c", 0, 0, 0.2821], ["O", "9e", 0.5, 0, 0], ["O", "18f", 0.011, 0.4824, 0.4438]], "relaxed_in": "r²SCAN", "starting_structure": "a guess, made by putting other elements into another crystal's structure, and relaxing or resizing it with learned potentials"}, "values": {"band_gap_eV": 5.63, "gap_type": "indirect", "valence_top_at": "zone-boundary point k = (0, 0, 1.5)", "conduction_bottom_at": "zone-boundary point k = (0.5, 0, 0.5)", "least_direct_gap_eV": 5.88, "least_direct_gap_at": "near k = (0.43, 0, 0)", "numerical_error_eV": 0.09, "quasiparticle_weight_at_valence_top": 0.76, "quasiparticle_weight_at_conduction_bottom": 0.82, "gap_between_the_same_states_in_r²SCAN_eV": 4.1, "gap_between_the_same_states_with_bare_exchange_eV": 14.1, "band_gap_with_spin_orbit_eV": 5.63, "least_direct_gap_with_spin_orbit_eV": 5.88}, "ground_state": {"method": "r²SCAN", "program": "dft", "energy_above_hull_meV_per_atom": 0, "band_gap_eV": 4.1, "magnetic_order": "none"}, "notes_on_the_results": {"notes": ["On 32 k-points, with the screening and the empty bands cut off at 100 eV, G₀W₀'s gap is an unconverged 5.19 eV. Extrapolating the mesh, from 16 and 32 points, changes that by 0.00 eV. Extrapolating the basis, by runs with harder PAW files and cutoffs of up to 260 eV on a coarser mesh, and by a remainder that is fitted to higher cutoffs in small cells, changes it by +0.44 eV. The numerical error is about ±0.09 eV, mostly from the basis.", "Spin–orbit coupling changes r²SCAN's gap by under 0.02 eV."]}, "run_times": {"this_property": ["G₀W₀@r²SCAN quasiparticle energies with their ground state, 4 runs (16 atoms): from 14 s (4 k-points, 587 bands, 100 eV screening cutoff) to 45 s (4 k-points, 1,173 bands, 165 eV screening cutoff) on 4 vCPUs (AMD EPYC), summing to 2.0 min.", "G₀W₀@r²SCAN quasiparticle energies with their ground state, 2 runs (16 atoms): 23 s (32 k-points, 587 bands, 100 eV screening cutoff) and 39 s (4 k-points, 2,258 bands, 260 eV screening cutoff) on 16 vCPUs (AMD EPYC).", "r²SCAN single point with band energies (16 atoms, 49 k-points, bands at 4 k-points): 7 s on 4 vCPUs (AMD EPYC).", "r²SCAN+SOC single point with band energies (16 atoms, 49 k-points, with a search for the band edges over many further k-points): 20 s on 16 vCPUs (AMD EPYC).", "Together these used 31 vCPU-minutes."]}}